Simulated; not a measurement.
{"formula": "C10H10Cl10Cu3N2", "space_group": "P-1", "property": "Bader charges", "method": {"name": "r²SCAN+rVV10, with Bader's analysis of the density", "program": "our DFT code", "known_error": "In our tests on over 100 crystals, our DFT code's and VASP's mean charges of an element differed by 0.01 e in the median, and by about 0.3 e at most, in perchlorates, where our DFT code's match a calculation with all the electrons."}, "notes": ["Sites are numbered by element in the order of the structure's list, and are given only where an element's atoms differ by 0.05 e or more.", "A Bader charge is not an oxidation state: in a salt it's usually smaller, and in an alloy it also counts how the atoms share the space.", "Our own script averages the atoms' charges, and gives any maximum of the density on a bond between two like atoms of a non-metal or metalloid to those atoms.", "The remaining notes are on the crystal's structure and ground state.", "r²SCAN binds monovalent Cu in halides too weakly against divalent Cu and the metal, by 0.3 to 0.5 eV for each Cu atom in our tests against measurement. So it makes the real CuCl, CuBr and CuI unstable, and halides with less Cu too stable.", "Without a U, the gap in r²SCAN+rVV10 of a compound with moments on an open d shell can be several times too narrow.", "r²SCAN+rVV10 can choose the wrong magnetic order, or give one to a crystal that really has none."], "caution": "The crystal's structure or ground state is in some doubt; see the notes after the results.", "values": {"mean_charges_e": {"N": -1.37, "H": 0.23, "Cu": 1.01, "C": 0.24, "Cl": -0.5}, "charges_of_unlike_sites_e": {"H1": 0.16, "H2": 0.16, "H3": 0.16, "H4": 0.52, "H5": 0.15, "C1": 0.07, "C2": 0.5, "C3": 0.07, "C4": 0.07, "C5": 0.5, "Cl1": -0.53, "Cl2": -0.63, "Cl3": -0.17, "Cl4": -0.63, "Cl5": -0.54}, "mean_basin_volumes_Å3": {"N": 12.6, "H": 4.9, "Cu": 11.4, "C": 9.8, "Cl": 28.9}}, "structure": {"cell": {"a": 3.818, "b": 11.047, "c": 12.443, "alpha": 102.51, "beta": 93.87, "gamma": 98.7}, "sites": [["N", "2i", 0.3943, 0.2886, 0.5615], ["H", "2i", 0.0494, 0.8327, 0.2547], ["H", "2i", 0.0965, 0.1129, 0.549], ["H", "2i", 0.3134, 0.5332, 0.4217], ["H", "2i", 0.4494, 0.2631, 0.4805], ["H", "2i", 0.4349, 0.4621, 0.2254], ["Cu", "1a", 0, 0, 0], ["Cu", "2i", 0.2435, 0.8687, 0.752], ["C", "2i", 0.1145, 0.2356, 0.7115], ["C", "2i", 0.1916, 0.2039, 0.6037], ["C", "2i", 0.2518, 0.3561, 0.774], ["C", "2i", 0.4601, 0.443, 0.7285], ["C", "2i", 0.4733, 0.5946, 0.3801], ["Cl", "2i", 0.1106, 0.1928, 0.1204], ["Cl", "2i", 0.1368, 0.6745, 0.6403], ["Cl", "2i", 0.1544, 0.3966, 0.9077], ["Cl", "2i", 0.3831, 0.055, 0.3583], ["Cl", "2i", 0.3785, 0.0616, 0.8816]], "relaxed_in": "r²SCAN+rVV10", "starting_structure": "a measured one from the Crystallography Open Database"}, "ground_state": {"method": "r²SCAN+rVV10", "program": "our DFT code", "energy_above_hull_meV_per_atom": 162, "magnetic_order": "ferrimagnetic", "kind_of_order_is_decided_in_this_method": false}, "notes_on_the_results": {"notes": ["The remaining notes are on the crystal's structure and ground state.", "The magnetic order is undecided, since the lowest states are too close to rank with confidence.", "In its magnetic order, a distortion shifts atoms by up to 0.01 Å, which is averaged out in the structure that is given."]}, "run_times": {"this_property": ["Our DFT code, r²SCAN+rVV10 single point with Bader charges (35 atoms, 96 k-points, spin-polarised): 2.5 min on 16 vCPUs (AMD EPYC)."]}}